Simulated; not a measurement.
{"formula": "Na2Ni(CO3)(SO4)", "space_group": "P2_1/m", "property": "electric field gradients and quadrupole couplings", "method": {"name": "r²SCAN+U (U = 2.4 eV on Ni)", "program": "our DFT code", "known_error": "In our tests on 74 crystals, none a known magnet or with a U, 83 quadrupole couplings lay typically 10% from the measured ones, but small ones can be far off, and in four salts with nearly degenerate d orbitals Fe's Mössbauer splittings were mostly 1.6 to 3 times too large."}, "notes": ["The gradients are for atoms at rest. Vzz is the tensor's principal value of largest size. A coupling is the size of eQVzz/h, for the isotope's tabulated quadrupole moment Q (Stone, IAEA, INDC(NDS)-0833, 2021). A site's number counts its element's sites in the structure's order.", "The gradient at Ni is less sure than the known error says. In our repeats of gradients over 0.3 × 10²¹ V/m² that passed our other checks, our DFT code's and VASP's sizes differed by over a quarter at 17 of 48 sites of Ni and 12 of 44 of Ir, against 4% of all others.", "The gradients are those of the magnetic state, whose order, uneven filling of the orbitals or slight distortion can give a site a gradient or an asymmetry that the structure's symmetry forbids. Where it makes a site's atoms differ, the largest is given. An NQR line leaves out the hyperfine field of that order, which would split it.", "The remaining notes are on the crystal's structure and ground state.", "In our tests on oxides of divalent Mn or Ni, the gap in r²SCAN with a U was mostly too narrow, by up to 1.8 eV.", "r²SCAN+U can choose the wrong magnetic order, or give one to a crystal that really has none."], "caution": "Some of these results are doubtful; see the notes after them.", "values": {"sites": {"Na": {"Vzz_1e21_V_per_m2": 1.07, "asymmetry": 0.72, "Vzz_axis": "at 79° to its shortest bond (to O)", "isotope": "23Na", "quadrupole_coupling_size_MHz": 2.7, "highest_NQR_line_MHz": 1.46}, "Ni": {"Vzz_1e21_V_per_m2": 4.44, "asymmetry": 0.03, "isotope": "61Ni", "quadrupole_coupling_size_MHz": 17.4, "highest_NQR_line_MHz": 8.7}, "C": {"Vzz_1e21_V_per_m2": 3.03, "asymmetry": 0.31}, "S": {"Vzz_1e21_V_per_m2": -1.02, "asymmetry": 0.06, "isotope": "33S", "quadrupole_coupling_size_MHz": 1.72, "highest_NQR_line_MHz": 0.86}, "O1": {"Vzz_1e21_V_per_m2": 13.8, "asymmetry": 0.19, "isotope": "17O", "quadrupole_coupling_size_MHz": 8.54, "highest_NQR_line_MHz": 2.54}, "O2": {"Vzz_1e21_V_per_m2": 11.5, "asymmetry": 0.31, "isotope": "17O", "quadrupole_coupling_size_MHz": 7.11, "highest_NQR_line_MHz": 2.09}, "O3": {"Vzz_1e21_V_per_m2": 14.3, "asymmetry": 0.25, "isotope": "17O", "quadrupole_coupling_size_MHz": 8.83, "highest_NQR_line_MHz": 2.62}, "O4": {"Vzz_1e21_V_per_m2": -12.6, "asymmetry": 0.83, "isotope": "17O", "quadrupole_coupling_size_MHz": 7.83, "highest_NQR_line_MHz": 2.13}, "O5": {"Vzz_1e21_V_per_m2": 11.3, "asymmetry": 0.36, "isotope": "17O", "quadrupole_coupling_size_MHz": 6.98, "highest_NQR_line_MHz": 2.05}, "O6": {"Vzz_1e21_V_per_m2": 14.1, "asymmetry": 0.15, "isotope": "17O", "quadrupole_coupling_size_MHz": 8.72, "highest_NQR_line_MHz": 2.6}}}, "structure": {"cell": {"a": 5.168, "b": 6.586, "c": 8.87, "beta": 91.49}, "sites": [["Na", "4f", 0.2293, 0.001, 0.283], ["Ni", "2e", 0.7792, 0.25, 0.1459], ["C", "2e", 0.7167, 0.25, 0.4168], ["S", "2e", 0.28, 0.25, 0.9222], ["O", "2e", 0.1633, 0.25, 0.0734], ["O", "2e", 0.5273, 0.25, 0.3161], ["O", "2e", 0.5686, 0.25, 0.9416], ["O", "2e", 0.6798, 0.25, 0.5555], ["O", "2e", 0.9448, 0.25, 0.3585], ["O", "4f", 0.1954, 0.0688, 0.8366]], "relaxed_in": "r²SCAN+U (U = 2.4 eV on Ni)", "starting_structure": "a calculated one from the Materials Project"}, "ground_state": {"method": "r²SCAN+U", "program": "our DFT code", "energy_above_hull_meV_per_atom": 56, "magnetic_order": "antiferromagnetic"}, "notes_on_the_results": {"notes": ["Where the asymmetry is near 1, Vzz's sign and axis say little."]}, "run_times": {"this_property": ["Our DFT code, r²SCAN+U single point with electric field gradients (48 atoms, 60 k-points, spin-polarised): 34 s on 16 vCPUs (AMD EPYC)."]}}